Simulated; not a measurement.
{"material": "amorphous Al₂O₃", "defect": "Co in place of Al", "method": "These results are calculated by density functional theory, in the hybrid HSE06 unless a key names another functional. The film is modelled by 6 periodic cells, with no surface, which were chosen from 8 for a low energy and a wide gap. First the learned potential PET-MAD-S 1.6 quenched them from the melt at about 60 K/ps, with springs to keep hot anions from pairing. r²SCAN then aged each by keeping whichever of over 100 local disturbances lowered it, and r²SCAN+rVV10 relaxed it to zero stress. Plain r²SCAN then relaxed its atoms once more. Each site is a random Al atom of a cell. The film only relaxes about the defect, and isn't melted or annealed with it, so an impurity that was there during growth may be bonded otherwise. Our plane-wave PAW DFT code relaxed each charge at fixed volume and spin, first in r²SCAN (500 eV) from distorted starts and from the neighbouring charges' structures, and then in HSE06 (450 eV) from the best of those, at the k-point (¼, ¼, ¼), with Γ too for the band edges. Spin–orbit coupling and zero-point motion are left out. Charged cells have Kumagai and Oba's correction, and vertical levels that of Gake et al., both in our own code, with the film's dielectric constants from perturbation theory in r²SCAN, at Γ in one to three of its cells.", "known_error": "In our tests, mostly on vacancies, H and main-group guests in oxides and nitrides, a site's thermodynamic level in HSE06 moved by 0.05 eV in VASP at the same structures (root mean square), by 0.2 in a cell four times as large, and by 0.2 with 60% more starts, which moved a mean of six sites by 0.1. Most hardly moved, and a few by 1 eV or more. Those starts moved HSE06's vertical levels by 0.4 eV, and formation energies in both HSE06 and r²SCAN by 0.2, apart from two sites in Si₃N₄. Where we compared them, HSE06's gaps of such cells lay from about 1.5 eV under measured ones (SiO₂ and AlN) to about 1 over (Nb₂O₅), so whether a level near an edge is in a real film's gap isn't settled.", "check_against_measurements": "In HSE06, eleven vertical levels in amorphous oxides were 0.9 eV from measured absorption, photoemission and detrapping energies (root mean square), which misses our bar of 0.6, though an absorption also has the attraction that these leave out. The error in a change was 1.2 eV, against 2.1 for predicting none. HSE06's thermodynamic levels in two silicate glasses failed against redox potentials in melts: under 80% of pairs were in order, and changes were worse than predicting none. A melt compensates each charge and these cells don't, and the errors follow the defect's charge, by about 1 eV for each unit.", "definitions": "A level is the Fermi level at which two relaxed charges are equal in energy, whatever barrier lies between them. A vertical level keeps the atoms of its first charge, and has no attraction between electron and hole. Each method's edges are its own highest filled and lowest empty levels of the same cell with nothing added. They can be tail states, and they and the film's own traps can lie on the miscoordinated atoms that a fast quench leaves. U is the level at which a charge gains an electron less that at which it loses one. It is given only at sites where every carrier is on or beside the defect, and the spin on the Co changes in both steps with no bond between anions made or broken, so its mean needn't be the difference of the mean levels. A carrier counts as spread if under about half of it lies in a sphere of 15 atoms' volume. So small a cell can't hold a shallow, hydrogen-like state. A state with no unpaired electron is spin-restricted. Each method has its own state of each charge, which is the lowest that it found, except that one with a spread carrier has to be 0.7 eV lower to count, and one with a carrier trapped elsewhere 0.5 eV. Charges that weren't tried can be lower, as the film itself can trap further carriers. A bond is any contact within 0.45 Å of the covalent radii's sum that no third atom bridges at over 80°. Formation energies have the Fermi level at the method's own valence edge, and exchange atoms with fcc Co and fcc Al. They leave out what the glass itself gained, where undoing the defect shows a gain. If the Co held all the change, its formal valence would be the charge plus 3. An atom's spin or share is that in its Voronoi cell.", "charges_tried": ["+1", "0", "−1", "−2"], "site": "5 of 6", "place_angstrom": [8.62, 9.51, 6.16], "bonds_of_the_Al_that_was_there_in_r2scan": "O at 1.74, O at 1.75, O at 1.75, O at 1.77 Å", "the_host_cells_atoms_by_number_of_bonds_in_r2scan": {"Al": {"4": 24, "5": 18, "6": 2}, "O": {"2": 4, "3": 58, "4": 4}}, "structure_before_relaxing_made_from_the_r2scan_host": {"lattice_angstrom": [[10.76, 0.053, -0.124], [0.053, 10.451, 0.085], [-0.123, 0.085, 10.452]], "positions_angstrom": {"Al1": [5.57, 2.21, 2.63], "Al2": [6.56, 7.58, 10.44], "Al3": [8.26, 2.24, 7.97], "Al4": [1.29, 0.27, 4.81], "Al5": [3.82, 8.8, 1.04], "Al6": [1.55, 2.89, 6.32], "Al7": [9.18, 9.46, 0.87], "Al8": [4.74, 8.93, 8.48], "Al9": [1.46, 7.59, 5.53], "Al10": [5.71, 5.03, 8.74], "Al11": [4.79, 2.95, 6.31], "Al12": [0.52, 2.79, 3.82], "Al13": [7.01, 4.79, 1.19], "Al14": [9.42, 7.19, 7.05], "Al15": [5.37, 8.27, 4.06], "Al16": [2.75, 3.85, 2.06], "Al17": [10.48, 10.25, 8.64], "Al18": [10.44, 5.08, 5.86], "Al19": [2.83, 6.94, 2.74], "Al20": [4.54, 10.47, 5.92], "Al21": [7.46, 10.22, 8.78], "Al22": [10.41, 4.63, 1.31], "Al23": [3.4, 6.16, 10.21], "Al24": [3.14, 4.82, 4.74], "Al25": [3.12, 3.59, 9.37], "Al26": [5.78, 2.25, 10.0], "Al27": [2.93, 1.21, 8.31], "Al28": [8.92, 5.18, 9.27], "Al29": [6.13, 7.31, 6.44], "Al30": [8.54, 0.95, 3.16], "Al31": [6.01, 5.14, 3.85], "Al32": [3.06, 6.56, 7.48], "Al33": [6.32, 10.14, 1.97], "Al34": [1.05, 0.19, 1.58], "Al35": [1.97, 8.87, 8.66], "Al36": [7.49, 4.44, 6.65], "Al37": [0.41, 7.01, 9.93], "Al38": [7.26, 1.35, 5.45], "Al39": [3.32, 0.72, 3.01], "Al40": [8.61, 3.69, 3.66], "Al41": [7.81, 7.52, 2.64], "Al42": [0.09, 2.44, 9.64], "Al43": [0.0, 8.19, 3.4], "O44": [5.49, 1.46, 5.67], "O45": [1.37, 1.04, 3.14], "O46": [6.76, 8.82, 3.2], "O47": [6.01, 1.39, 1.1], "O48": [0.59, 1.65, 5.54], "O49": [2.71, 6.13, 5.79], "O50": [1.42, 7.17, 3.69], "O51": [3.29, 5.27, 3.04], "O52": [8.05, 2.66, 6.27], "O53": [7.42, 4.56, 4.71], "O54": [8.45, 0.11, 4.7], "O55": [7.04, 1.45, 9.08], "O56": [8.14, 3.91, 8.41], "O57": [0.55, 8.76, 9.71], "O58": [2.18, 8.19, 7.05], "O59": [5.66, 6.67, 4.78], "O60": [8.12, 8.06, 0.96], "O61": [2.06, 6.72, 9.09], "O62": [5.58, 8.93, 0.88], "O63": [3.78, 5.03, 8.49], "O64": [10.69, 9.37, 1.88], "O65": [9.83, 6.63, 8.74], "O66": [9.94, 9.14, 7.24], "O67": [5.09, 0.41, 3.1], "O68": [5.96, 3.98, 10.24], "O69": [1.73, 2.61, 9.02], "O70": [7.2, 2.04, 3.66], "O71": [0.63, 9.15, 4.82], "O72": [3.06, 0.19, 4.79], "O73": [4.6, 7.49, 7.51], "O74": [3.69, 2.42, 2.53], "O75": [8.96, 9.92, 9.63], "O76": [0.31, 1.04, 0.32], "O77": [3.44, 9.02, 9.66], "O78": [9.87, 1.58, 8.32], "O79": [6.56, 5.89, 7.41], "O80": [1.49, 0.12, 8.21], "O81": [6.68, 6.2, 2.35], "O82": [2.82, 10.17, 1.64], "O83": [3.09, 4.43, 0.42], "O84": [3.17, 2.38, 6.88], "O85": [5.46, 9.03, 5.64], "O86": [3.96, 8.22, 3.06], "O87": [7.87, 7.94, 6.38], "O88": [8.11, 0.08, 1.75], "O89": [8.69, 4.37, 1.95], "O90": [10.12, 4.03, 10.1], "O91": [0.2, 6.18, 1.0], "O92": [7.58, 5.92, 10.23], "O93": [5.14, 6.53, 10.01], "O94": [4.21, 10.43, 7.67], "O95": [2.98, 7.2, 1.03], "O96": [8.94, 5.47, 6.64], "O97": [10.19, 4.22, 4.36], "O98": [4.72, 4.14, 5.0], "O99": [0.75, 4.2, 7.04], "O100": [7.59, 0.22, 7.0], "O101": [0.03, 6.78, 6.06], "O102": [9.26, 7.51, 3.5], "O103": [5.93, 3.94, 2.46], "O104": [5.82, 3.59, 7.51], "O105": [4.11, 2.1, 9.4], "O106": [0.99, 3.67, 2.22], "O107": [6.44, 8.82, 8.99], "O108": [2.01, 3.51, 4.68], "O109": [9.7, 2.19, 3.15], "Co110": [8.62, 9.51, 6.16]}}, "gap_in_hse06_ev": 5.31, "gap_in_r2scan_ev": 4.22, "levels": [{"charges": "+1/0", "above_valence_edge_in_hse06_ev": 0.34, "below_conduction_edge_in_hse06_ev": 4.97, "above_valence_edge_in_r2scan_ev": 0.02, "notes_on_hse06": ["Here the spin changes on the atoms beside the Co, and hardly on the Co itself."]}, {"charges": "0/−1", "above_valence_edge_in_hse06_ev": 2.02, "below_conduction_edge_in_hse06_ev": 3.3, "above_valence_edge_in_r2scan_ev": 1.54}, {"charges": "−1/−2", "above_valence_edge_in_hse06_ev": 5.23, "below_conduction_edge_in_hse06_ev": 0.09, "above_valence_edge_in_r2scan_ev": 4.11}], "vertical_levels": [{"from_charge": "+1", "to_charge": "0", "above_valence_edge_in_hse06_ev": 1.94, "below_conduction_edge_in_hse06_ev": 3.37}, {"from_charge": "0", "to_charge": "−1", "above_valence_edge_in_hse06_ev": 3.73, "below_conduction_edge_in_hse06_ev": 1.58}, {"from_charge": "−1", "to_charge": "0", "above_valence_edge_in_hse06_ev": 0.62, "below_conduction_edge_in_hse06_ev": 4.7}, {"from_charge": "−2", "to_charge": "−1", "above_valence_edge_in_hse06_ev": 3.49, "below_conduction_edge_in_hse06_ev": 1.82}], "u_by_charge_in_hse06_ev": {"−1": 3.21}, "states_in_hse06": [{"charge": "+1", "unpaired_electrons": 5, "carriers": "on or beside the defect", "lowest_of_the_charges_tried_at_fermi_levels": "below 0.34 eV", "formation_energy_in_r2scan_ev": 5.59, "correction_included_in_hse06_ev": 0.32, "bonds_of_the_added_Co": "O at 1.78, O at 1.79, O at 1.87, O at 1.96 Å", "atoms_with_most_spin": [{"atom": "Co110", "spin": 3.19}, {"atom": "O66", "spin": 0.98, "from_the_added_atom_angstrom": 1.9, "bonds": "Co at 1.87, Al at 1.97 Å"}, {"atom": "O87", "spin": 0.32, "from_the_added_atom_angstrom": 1.8, "bonds": "Co at 1.78, Al at 1.86, Al at 1.88 Å"}, {"atom": "O54", "spin": 0.17, "from_the_added_atom_angstrom": 1.8, "bonds": "Al at 1.74, Co at 1.79, Al at 1.84 Å"}], "other_minima": [{"uncorrected_energy_over_this_in_hse06_ev": 0.18, "unpaired_electrons": 1}, {"uncorrected_energy_over_this_in_hse06_ev": 0.21, "unpaired_electrons": 3}], "unpaired_electrons_tried_in_either_method": [1, 3, 5], "starts": {"HSE06": 3, "r²SCAN": 21}, "largest_force_ev_per_angstrom": 0.033, "relaxed_positions_of_atoms_that_moved_over_0.15_angstrom": {"Al14": [9.38, 7.03, 7.04], "Al17": [10.69, 10.53, 9.1], "Al42": [0.16, 2.59, 9.64], "O66": [9.93, 8.91, 7.09], "O76": [0.39, 0.97, 0.21], "O87": [7.81, 7.79, 6.38], "O100": [7.68, 0.09, 6.9], "O102": [9.19, 7.73, 3.62], "Co110": [8.62, 9.26, 5.8]}}, {"charge": "0", "unpaired_electrons": 4, "carriers": "on or beside the defect", "lowest_of_the_charges_tried_at_fermi_levels": "above 0.34 eV and below 2.02 eV", "formation_energy_in_r2scan_ev": 5.62, "bonds_of_the_added_Co": "O at 1.75, O at 1.82, O at 1.92, O at 1.94 Å", "atoms_with_most_spin": [{"atom": "Co110", "spin": 3.14}, {"atom": "O66", "spin": 0.38, "from_the_added_atom_angstrom": 1.7, "bonds": "Co at 1.75, Al at 1.94, Al at 2.23 Å"}, {"atom": "O54", "spin": 0.14, "from_the_added_atom_angstrom": 1.8, "bonds": "Al at 1.73, Co at 1.82, Al at 1.83 Å"}, {"atom": "O100", "spin": 0.13, "from_the_added_atom_angstrom": 1.9, "bonds": "Al at 1.75, Al at 1.93, Co at 1.94, Al at 2.18 Å"}], "other_minima": [{"uncorrected_energy_over_this_in_hse06_ev": 0.46, "unpaired_electrons": 2}], "unpaired_electrons_tried_in_either_method": [0, 2, 4], "starts": {"HSE06": 3, "r²SCAN": 16}, "largest_force_ev_per_angstrom": 0.008, "relaxed_positions_of_atoms_that_moved_over_0.15_angstrom": {"Al17": [10.56, 10.35, 8.85], "O66": [10.07, 9.19, 7.38], "O76": [0.35, 0.92, 0.18], "Co110": [8.91, 9.53, 6.12]}}, {"charge": "−1", "unpaired_electrons": 3, "carriers": "on or beside the defect", "lowest_of_the_charges_tried_at_fermi_levels": "above 2.02 eV and below 5.23 eV", "formation_energy_in_r2scan_ev": 7.16, "correction_included_in_hse06_ev": 0.07, "bonds_of_the_added_Co": "O at 1.86, O at 1.95, O at 1.96, O at 2.02 Å", "atoms_with_most_spin": [{"atom": "Co110", "spin": 2.71}], "unpaired_electrons_tried_in_either_method": [1, 3], "starts": {"HSE06": 1, "r²SCAN": 13}, "largest_force_ev_per_angstrom": 0.028, "relaxed_positions_of_atoms_that_moved_over_0.15_angstrom": {"Al3": [8.13, 2.11, 7.94], "Al10": [6.31, 4.69, 8.81], "Al11": [4.81, 2.91, 6.48], "Al14": [9.51, 7.3, 7.18], "Al28": [9.01, 5.14, 9.01], "Al29": [6.14, 7.17, 6.49], "Al36": [7.68, 4.5, 6.42], "O53": [7.57, 4.7, 4.63], "O54": [8.38, 0.22, 4.59], "O56": [7.96, 3.82, 8.48], "O63": [3.58, 5.06, 8.52], "O66": [10.03, 9.06, 7.36], "O68": [5.99, 3.9, 10.39], "O79": [6.46, 5.53, 7.21], "O87": [7.84, 7.73, 6.61], "O92": [7.49, 5.83, 9.96], "O93": [5.07, 6.62, 10.21], "O96": [9.12, 5.35, 6.96], "O98": [4.78, 4.14, 5.19], "O100": [7.65, 0.39, 7.04], "O104": [5.55, 3.23, 8.0], "O105": [3.94, 1.99, 9.57], "Co110": [8.64, 9.42, 6.04]}}, {"charge": "−2", "unpaired_electrons": 2, "carriers": "on or beside the defect", "lowest_of_the_charges_tried_at_fermi_levels": "above 5.23 eV", "formation_energy_in_r2scan_ev": 11.27, "correction_included_in_hse06_ev": 0.54, "bonds_of_the_added_Co": "O at 1.92, O at 1.95, O at 2.27 Å", "atoms_with_most_spin": [{"atom": "Co110", "spin": 1.95}], "unpaired_electrons_tried_in_either_method": [0, 2, 4], "starts": {"HSE06": 2, "r²SCAN": 16}, "largest_force_ev_per_angstrom": 0.024, "relaxed_positions_of_atoms_that_moved_over_0.15_angstrom": {"Al2": [6.19, 7.89, 10.45], "Al3": [8.19, 1.97, 7.92], "Al5": [3.64, 8.87, 0.64], "Al7": [9.02, 9.34, 0.89], "Al8": [4.67, 8.95, 8.02], "Al10": [6.48, 4.52, 8.86], "Al11": [4.89, 2.95, 6.5], "Al14": [9.59, 7.45, 7.24], "Al15": [5.34, 8.25, 4.34], "Al17": [10.59, 10.33, 8.96], "Al20": [4.51, 10.65, 5.81], "Al21": [7.52, 10.03, 8.64], "Al26": [5.73, 2.1, 9.91], "Al28": [9.09, 5.11, 8.95], "Al29": [6.35, 6.97, 6.67], "Al33": [6.19, 10.16, 2.04], "Al34": [0.99, 0.04, 1.48], "Al35": [1.8, 8.82, 8.49], "Al36": [7.8, 4.35, 6.45], "Al37": [0.5, 7.07, 10.07], "Al38": [7.35, 1.19, 5.45], "Al41": [7.65, 7.54, 2.65], "O46": [6.56, 8.79, 3.22], "O53": [7.61, 4.61, 4.67], "O55": [7.07, 1.21, 9.18], "O56": [8.09, 3.68, 8.43], "O57": [0.76, 8.84, 10.03], "O58": [2.36, 8.16, 6.94], "O59": [5.92, 6.68, 4.92], "O60": [7.86, 8.01, 0.91], "O62": [5.35, 9.04, 0.93], "O63": [3.63, 5.05, 8.53], "O65": [9.98, 6.67, 8.84], "O66": [10.51, 9.02, 7.59], "O68": [6.02, 3.79, 10.42], "O72": [3.0, 0.31, 4.73], "O73": [4.75, 7.27, 7.49], "O75": [8.97, 9.75, 9.64], "O76": [0.31, 0.92, 0.18], "O77": [3.44, 8.96, 9.35], "O79": [6.54, 5.32, 7.23], "O85": [5.38, 9.16, 5.83], "O86": [3.79, 8.09, 3.63], "O87": [7.86, 7.75, 7.05], "O92": [7.61, 5.6, 9.95], "O93": [5.12, 6.56, 10.29], "O94": [4.14, 10.56, 7.54], "O96": [9.17, 5.3, 6.97], "O98": [4.81, 4.18, 5.17], "O100": [7.79, 0.32, 7.02], "O102": [9.16, 7.5, 3.39], "O104": [5.62, 3.11, 8.04], "O105": [3.96, 1.97, 9.59], "O107": [6.22, 8.92, 8.96], "Co110": [9.64, 9.87, 6.06]}}]}